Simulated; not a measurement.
{"formula": "SrMn(PO4)2", "space_group": "C2/m", "property": "relaxed structure and formation energy", "method": {"name": "r²SCAN+U (U = 1.7 eV on Mn)", "program": "dft", "known_error": "On oxides and halides with a U in our tests, it missed measured formation enthalpies by 0.03 eV per atom and volumes by 1% on average. Its competing phases and elements may have used any of our builds. Put on one zero, their energies agreed within 0.13 meV per atom in nine of ten, but about one magnetic run in fifty ended in another state."}, "notes": ["The hull is built from a list of measured and predicted phases of these elements, in the same method. Most of those were relaxed by a learned potential and then loosely by DFT, which in a few left the potential's cell as it was.", "The energies of the metals with a U, and of O₂, F₂ and Cl₂, each have a shift that is fitted to measured formation enthalpies.", "A label such as O1 counts that element's sites, in the structure's order.", "The formation energy is relative to fcc Sr (ferromagnetic in r²SCAN, unlike the real metal; the moments lower that metal by about 8 meV per Sr atom), Mn's fitted energy, black P (measured enthalpies usually start from red P or else from white P, which lies higher) and O₂'s fitted energy.", "Our list of phases has no other structure of this formula, so none was compared.", "Its gap is called direct or indirect in the zone of the magnetic cell, which is twice as large as the crystal's primitive cell and folds its bands.", "In our tests on oxides, the gap in r²SCAN with a U missed measured ones by 0.5 eV on average, and was about as often too wide as too narrow.", "r²SCAN+U can choose the wrong magnetic order, or give one to a crystal that really has none."], "caution": "Some of these results are doubtful; see the notes after them.", "structure": {"cell": {"a": 7.866, "b": 5.122, "c": 7.31, "beta": 94.16}, "sites": [["Sr", "2a", 0, 0, 0], ["Mn", "2c", 0, 0, 0.5], ["P", "4i", 0.3686, 0, 0.7062], ["O", "4i", 0.2338, 0, 0.5455], ["O", "4i", 0.3086, 0, 0.8976], ["O", "8j", 0.017, 0.2535, 0.3115]], "relaxed_in": "r²SCAN+U (U = 1.7 eV on Mn)", "before_relaxation": {"source": "a calculated one from the Open Quantum Materials Database", "space_group": "C2/m", "cell": {"a": 7.878, "b": 5.143, "c": 7.278, "beta": 93.75}, "sites": [["Sr", "2a", 0, 0, 0], ["Mn", "2c", 0, 0, 0.5], ["P", "4i", 0.3677, 0, 0.7094], ["O", "4i", 0.2357, 0, 0.5448], ["O", "4i", 0.3065, 0, 0.9028], ["O", "8j", 0.0168, 0.2536, 0.3071]]}}, "values": {"formation_energy_eV_per_atom": -2.618, "energy_above_hull_meV_per_atom": 0, "band_gap_eV": 2.12, "gap_is_direct": false, "least_direct_gap_eV": 2.14, "density_g_per_cm3": 3.76, "volume_Å3_per_atom": 12.24, "magnetic_order": "antiferromagnetic", "kind_of_order_is_decided_in_this_method": true, "net_moment_μB_per_formula_unit": 0.0, "dimensions_of_bonding": 3, "is_polar": false, "nearest_neighbours_Å": {"P–O": 1.51, "Mn–O": 1.84, "Sr–O": 2.59}, "neighbours": {"Sr": "10 O (2 at 2.59, 4 at 2.62 and 4 at 3.04 Å)", "Mn": "6 O (2 at 1.84 and 4 at 1.90 Å) [MnO₆ octahedron, angles 86 to 94°]", "P": "4 O (1 at 1.51, 1 at 1.52 and 2 at 1.56 Å)", "O1": "1 P at 1.52 Å and 1 Mn at 1.84 Å (P–O–Mn 140°)", "O2": "1 P at 1.51 Å and 3 Sr (1 at 2.59 and 2 at 3.04 Å)", "O3": "1 P at 1.56 Å, 1 Mn at 1.90 Å (P–O–Mn 133°) and 1 Sr at 2.62 Å"}, "shortest_distances_of_other_pairs_Å": {"Sr–Mn": 3.66}, "lowest_mixture_of_other_formulas": [{"formula": "Sr2Mn(PO4)(P2O7)", "space_group": "P2_1/c", "share_of_atoms": 0.708, "formation_energy_eV_per_atom": -2.85, "structure_is_from": "the Materials Project"}, {"formula": "MnPO4", "space_group": "P2_1/c", "share_of_atoms": 0.25, "formation_energy_eV_per_atom": -2.34, "structure_is_by_analogy": true}, {"formula": "O2", "share_of_atoms": 0.042}], "energy_above_that_mixture_meV_per_atom": -14}, "notes_on_the_results": {"notes": ["A learned potential took the relaxation's first steps, and DFT finished it. Its relaxation looked for no distortion of lower symmetry, except any that an order of spins or orbitals brings. A separate calculation of its harmonic phonons, in the same method, gave an imaginary mode. That may mean that the crystal would distort at 0 K, but in a metal or a magnet it can also be only an error of that calculation. These values are for the structure as given.", "Through its 10 O, Sr shares edges with 6 Sr, 2 Mn and 4 P, and corners with 2 P. Through its 6 O, Mn shares edges with 2 Sr, and corners with 6 P. Through its 4 O, P shares edges with 2 Sr, and corners with 1 Sr and 3 Mn.", "The relaxed crystal is itself among the listed phases, one from OQMD.", "Occupations of the d shells' natural orbitals, out of 1 for each spin, with U = 1.7 eV on Mn: Mn, majority 0.99 × 3, 0.46, 0.44 and minority 0.31, 0.30, 0.15, 0.13, 0.10."]}, "run_times": {"relaxation_and_ground_state": ["The learned potential PET-OMat, first guess at the structure, which DFT may not use (12 atoms): 9 s on 4 vCPUs (AMD EPYC).", "r²SCAN+U single point, 9 runs: from 6 s (12 atoms, 64 k-points, light settings) to 14 s (24 atoms, 36 k-points, spin-polarised, light settings) on 4 vCPUs (AMD EPYC), summing to 98 s.", "r²SCAN+U single point, 5 runs (spin-polarised): from 6 s (24 atoms, 32 k-points, light settings) to 18 s (24 atoms, 144 k-points) on 16 vCPUs (AMD EPYC), summing to 57 s.", "r²SCAN+U relaxation (12 atoms, 64 k-points, spin-polarised, 8 steps): 13 s on 16 vCPUs (AMD EPYC).", "r²SCAN+U single point with band energies, 3 runs (24 atoms, 144 k-points, spin-polarised): from 23 s (bands at 47 k-points) to 62 s (bands at 171 k-points) on 16 vCPUs (AMD EPYC), summing to 1.9 min.", "Together these used 55 vCPU-minutes."]}}